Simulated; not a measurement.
{"reaction": "LuF3 → LuF2 + F", "what": "Loss of F from lutetium trifluoride as a radical, in the gas", "about": "Each species is calculated as one uncharged molecule in vacuum, in its lowest form found, whatever its form in a real solid, liquid or vapour. Molecules are chosen to fill series, and some have never been made.", "series": ["Loss of F from MF3 as a radical, in the gas", "Loss of X from LuX3 as a radical, in the gas"], "method": {"program": "The DFT code, in Gaussian basis sets, with all electrons and scalar relativity (X2C).", "structures": "Shapes, conformers and spins were searched with the learned potential OrbMol-v2. The lowest few of each spin were then relaxed in PBE0-D3(BJ), which also gave the harmonic vibrations. That used x2c-TZVPPall on C and H, and the energies' basis on other atoms.", "energies": "Single points on those structures, each with a search for lower electronic states, in x2c-TZVPPall (quadruple zeta from K on) with added diffuse functions, and with no counterpoise correction. Open shells are unrestricted, and so is a singlet where that lowers it. Each species has the spin that is lowest in ωB97M-V, which is the main method. ωB97M(2) is a double hybrid. Its second-order term can fail badly for a partly filled d shell, above all in the first row.", "CCSD(T)": "On restricted Hartree–Fock orbitals, in x2c-TZVPPall, plus MP2's change on going to x2c-QZVPPall with added diffuse functions. Hf to Hg instead have cc-pwCVTZ-PP and cc-pwCVQZ-PP, with core potentials. The valence is correlated, with any shells just under it, and the rest is frozen. It isn't extrapolated to a complete basis.", "thermal_terms": "An ideal gas at 1 bar, of rigid rotors with PBE0-D3(BJ)'s unscaled harmonic vibrations. The entropy of modes under about 100 cm⁻¹ is damped by Grimme's formula. Only one conformer counts, so entropies and free energies of floppy molecules are rough. All the methods share these terms, and the spin–orbit shift.", "charges_and_bond_orders": "Intrinsic charges and spin populations come from the DFT code's own form of intrinsic atomic orbitals, and bond orders are Wiberg–Mayer indices in similar orbitals.", "spin_orbit_coupling": "Its shift is that of self-consistent two-component PBE0, in a triple-zeta basis with spin–orbit core potentials on heavy atoms. A light degenerate radical has its first-order lowering instead, and a free F, Cl or Br atom has its hydride's shift plus that lowering (an atom's from the DFT code's built-in PBE atom)."}, "check_against_measurements": "This reaction counts as unchecked, as the check had too few cases like it. On 30 measured transition metals' bond enthalpies (nearly all to F, Cl or methyl, and none of them to Zr or Hf), ωB97M-V is off by a mean of 18 kJ/mol (4.8%), and passes the marks that were set beforehand.", "check_of_the_search": "Of 139 random reactions that were searched again, with 2.5 times the effort and other random starts, 0 of 263 species and 2 of 32 saddles came out over 4 kJ/mol lower. The largest fall in a barrier was 41 kJ/mol (13%). The reaction enthalpies moved by a mean of 0.1 kJ/mol (0.04%). That leaves out 1 whose repeat hadn't ended.", "products_less_reactants": {"enthalpy_at_298_K_kJ_per_mol": {"ωB97M-V": 627.8, "PBE0-D3(BJ)": 606.0, "r²SCAN-D4": 621.2, "ωB97M(2)": 608.7, "CCSD(T)": 621.1}, "agreement": "The 5 values agree on its sign. They span 22 kJ/mol, or 3% of ωB97M-V's.", "its_parts_kJ_per_mol": {"ωB97M-V electronic energy": 632.2, "spin–orbit shift": -2.0, "PBE0-D3(BJ) zero-point energy": -4.4, "heating to 298 K": 2.0}, "PBE0-D3(BJ)_entropy_at_298_K_J_per_mol_K": 131, "ωB97M-V_Gibbs_energy_at_1_bar_kJ_per_mol": {"298 K": 589, "500 K": 561, "700 K": 533}, "D3(BJ)_dispersion's_part_of_PBE0's_value_kJ_per_mol": 1.3}, "the_broken_bond_in_PBE0-D3(BJ)": {"ligand": "F", "distances_Å": {"Lu–F": 1.965}, "bond_order": 0.75, "relaxed_force_constant_N_per_m": 317, "ligand's_intrinsic_charge_e": -0.57, "ligand's_Bader_charge_e": -0.77, "electronic_energy_to_part_the_unrelaxed_fragments_kJ_per_mol": 610, "their_relaxation_afterwards_kJ_per_mol": {"the rest": -2, "the ligand": 0}}, "ceilings_on_the_rate": {"method": "A rough ceiling, as no path was searched: the equilibrium constant, times the rate at which the two products would rejoin if every collision of hard spheres 5 Å across did so, and at most kT/h. A barrier to rejoining, a change of spin or the need to line up makes the real rate lower, perhaps by powers of ten. It's the forward rate alone, in the high-pressure limit, so a small molecule at a reactor's pressure can be far slower, and a surface far faster. The rates aren't checked against measurements, and an error of 10 kJ/mol changes one 8-fold at 300 °C. The methods share their entropies, whose error can be tenfold too, and isn't in the spread.", "200 °C": {"log10_of_the_rate_per_s": {"ωB97M-V": -52.4, "PBE0-D3(BJ)": -50.0, "r²SCAN-D4": -51.6, "ωB97M(2)": -50.3, "CCSD(T)": -51.6}, "spread_across_methods_in_powers_of_ten": 2.4, "in_ωB97M-V": {"set_by": "the products' parting", "ΔH_kJ_per_mol": 628, "log10_of_the_prefactor_of_exp(−ΔH/RT)_per_s": 16.9}}, "300 °C": {"log10_of_the_rate_per_s": {"ωB97M-V": -40.3, "PBE0-D3(BJ)": -38.3, "r²SCAN-D4": -39.7, "ωB97M(2)": -38.5, "CCSD(T)": -39.7}, "spread_across_methods_in_powers_of_ten": 2.0, "in_ωB97M-V": {"set_by": "the products' parting", "ΔH_kJ_per_mol": 628, "log10_of_the_prefactor_of_exp(−ΔH/RT)_per_s": 16.9}}, "400 °C": {"log10_of_the_rate_per_s": {"ωB97M-V": -31.8, "PBE0-D3(BJ)": -30.1, "r²SCAN-D4": -31.3, "ωB97M(2)": -30.3, "CCSD(T)": -31.3}, "spread_across_methods_in_powers_of_ten": 1.7, "in_ωB97M-V": {"set_by": "the products' parting", "ΔH_kJ_per_mol": 628, "log10_of_the_prefactor_of_exp(−ΔH/RT)_per_s": 16.9}}}, "species": [{"species": "LuF3", "name": "lutetium trifluoride", "formula": "F3Lu", "spin": "singlet", "starts_relaxed": {"by the learned potential": 16, "by DFT, until clearly higher": 3}, "in_PBE0-D3(BJ)": {"bonds_to_the_centre": [{"ligand": "F", "count": 3, "distances_Å": {"Lu–F": 1.965}, "bond_order": 0.75, "relaxed_force_constant_N_per_m": 317, "ligand's_intrinsic_charge_e": -0.57}], "angles_degrees": {"F–Lu–F": [120]}, "centre's_charge_e": {"intrinsic": 1.72, "Bader": 2.32}, "dipole_moment_D": 0.55, "highest_filled_level_eV": -10.67, "orbital_gap_eV": 8.07, "zero_point_energy_kJ_per_mol": 12.2, "entropy_at_298_K_J_per_mol_K": 322, "strongest_harmonic_infrared_bands_[cm⁻¹,km/mol]": [[143, 30], [576, 350]], "atoms_Å": "Lu 0.000 0.000 0.000; F 0.375 1.199 -1.511; F 1.365 -0.282 1.385; F -1.794 -0.770 0.223"}}, {"species": "LuF2", "name": "lutetium difluoride", "formula": "F2Lu", "spin": "doublet", "⟨S²⟩_in_ωB97M-V": 0.75, "starts_relaxed": {"by the learned potential": 8, "by DFT, until clearly higher": 3}, "in_PBE0-D3(BJ)": {"bonds_to_the_centre": [{"ligand": "F", "count": 2, "distances_Å": {"Lu–F": 1.939}, "bond_order": 0.83, "relaxed_force_constant_N_per_m": 346, "ligand's_intrinsic_charge_e": -0.54}], "angles_degrees": {"F–Lu–F": [116]}, "centre's_charge_e": {"intrinsic": 1.09, "Bader": 1.55}, "centre's_intrinsic_spin_population": 0.99, "dipole_moment_D": 2.91, "highest_filled_level_eV": -5.21, "orbital_gap_eV": 2.6, "zero_point_energy_kJ_per_mol": 7.8, "entropy_at_298_K_J_per_mol_K": 295, "strongest_harmonic_infrared_bands_[cm⁻¹,km/mol]": [[124, 11], [582, 116], [604, 46]], "atoms_Å": "Lu 0.000 0.000 0.000; F -1.810 -0.513 0.468; F 0.955 -1.206 -1.180"}}, {"species": "F", "name": "fluorine atom", "formula": "F", "smiles": "[F]", "spin": "doublet", "⟨S²⟩_in_ωB97M-V": 0.752}], "run_times": ["search over shapes, conformers and spins, with the learned potential OrbMol-v2, 2 runs (3 to 4 atoms): 14 to 18 s each on 4 vCPUs (AMD EPYC).", "PBE0-D3(BJ) relaxations and vibrations, in the DFT code, 3 runs (1 to 4 atoms): 4 to 276 s each on 4 vCPUs (AMD EPYC).", "single points in four functionals, with PBE0's charges and bond orders, in the DFT code, 3 runs (1 to 4 atoms): 3 to 90 s each on 4 vCPUs (AMD EPYC).", "PBE0 single points without and with spin–orbit coupling, in the DFT code, 3 runs (2 to 4 atoms): 3 to 55 s each on 4 vCPUs (AMD EPYC).", "CCSD(T) in a triple-zeta basis, and MP2 in a quadruple-zeta one, in the DFT code, 2 runs (3 to 4 atoms): 35 to 40 s each on 8 vCPUs (AMD EPYC).", "CCSD(T) in a triple-zeta basis, and MP2 in a quadruple-zeta one, in the DFT code (1 atoms): 4 s on 4 vCPUs (AMD EPYC).", "PBE0-D3(BJ) single points of the two unrelaxed fragments, in the DFT code (3 atoms): 12 s on 4 vCPUs (AMD EPYC)."]}